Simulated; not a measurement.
{"formula": "Ca2Ga2Si", "space_group": "C2/m", "property": "plasma frequency and Fermi velocity", "method": {"name": "r²SCAN", "program": "The DFT code and BoltzTraP2 26.3.1", "known_error": "In our tests on 28 metals, its plasma frequencies missed the measured ones by 13% in the median and were mostly too high, most of all in the magnets Fe and FeSn, at 1.7 and 2.6 times the measured."}, "notes": ["BoltzTraP2 interpolated the bands from 713 irreducible k-points. The sums over the Fermi surface are at 300 K, without spin–orbit coupling. The plasma frequency is Drude's, unscreened. All electrons are taken to have one mean free path λ, which isn't calculated. Correlations that make electrons heavier are left out."], "structure": {"cell": {"a": 11.385, "b": 4.072, "c": 10.979, "beta": 114.23}, "sites": [["Ca", "4i", 0.1036, 0, 0.3987], ["Ca", "4i", 0.2901, 0, 0.8528], ["Ga", "4i", 0.033, 0, 0.9102], ["Ga", "4i", 0.3806, 0, 0.3868], ["Si", "4i", 0.4308, 0, 0.1871]], "relaxed_in": "r²SCAN", "starting_structure": "a calculated one from the Alexandria database"}, "values": {"plasma_frequency_eV": 2.96, "rms_fermi_velocity_1e5_m_per_s": 5.93, "resistivity_times_mean_free_path_1e-16_ohm_m2": 34.5, "lowest_plasma_frequency_eV": 1.3, "highest_plasma_frequency_eV": 4.45, "resistivity_times_mean_free_path_along_best_axis_1e-16_ohm_m2": 16.1, "resistivity_times_mean_free_path_along_worst_axis_1e-16_ohm_m2": 137}, "ground_state": {"method": "r²SCAN", "program": "dft", "energy_above_hull_meV_per_atom": 53, "magnetic_order": "none"}, "notes_on_the_results": {"notes": ["The plasma frequency is 4.45 eV along b, 2.18 at 10° from a and 1.30 at 10° from the normal to the ab plane, with a root mean square of 2.96. On their own k-mesh, these sums have 0.22 states per eV and atom at the Fermi level.", "The resistivity times λ is 16.1 × 10⁻¹⁶ Ω m² along b, 57.0 at 7° from a and 137 at 7° from the normal to the ab plane, with a harmonic mean of 34.5."]}, "run_times": {"this_property": ["r²SCAN single point with band energies, 5 runs (10 atoms, 200 k-points): from 12 s (bands at 112 k-points) to 23 s (bands at 713 k-points) on 16 vCPUs, summing to 85 s.", "BoltzTraP2, band interpolation and Boltzmann transport, 3 runs (10 atoms, 5 bands): from 3 s (263 irreducible k-points) to 7 s (713 irreducible k-points) on 4 vCPUs (AMD EPYC), summing to 14 s.", "Together these used 24 vCPU-minutes."]}}